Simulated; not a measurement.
{"formula": "Ba2ZnP2", "space_group": "Ibam", "property": "spin–orbit splittings at the band edges", "method": {"name": "r²SCAN with spin–orbit coupling", "program": "dft", "known_error": "In our tests on 11 semiconductors with no atom heavier than tellurium, r²SCAN's split-off energies were typically 5% under the measured ones (in Carrier and Wei, arXiv:cond-mat/0403409), while its gaps are usually too narrow, and its spin splittings have had only one test against measurement (Sakano et al., arXiv:1205.3005)."}, "notes": ["The bands, and so the gap, were made self-consistent with spin–orbit coupling, with no atom moved.", "The crystal has an inversion, which with time reversal keeps every level twofold, so no band's spins are split.", "Coordinates of k are in the reciprocal axes of the conventional cell."], "caution": "The crystal's structure or ground state is in some doubt; see the notes after the results.", "values": {"r²SCAN_gap_without_the_coupling_eV": 0.88, "r²SCAN_gap_with_the_coupling_eV": 0.89, "valence_top_at": "near k = (0.46, 0, 0)", "conduction_bottom_at": "zone-boundary point k = (0, 1, 0)", "valence_spin_splitting_meV": 0, "valence_spin_splitting_coefficient_α_eV_Å": 0, "conduction_spin_splitting_meV": 0, "conduction_spin_splitting_coefficient_α_eV_Å": 0}, "structure": {"cell": {"a": 6.747, "b": 13.142, "c": 6.366}, "sites": [["Ba", "8j", 0.1922, 0.36, 0], ["Zn", "4a", 0, 0, 0.25], ["P", "8j", 0.1978, 0.1052, 0]], "relaxed_in": "r²SCAN+rVV10", "starting_structure": "a calculated one, made by putting other elements into a structure from the Materials Project or the Crystallography Open Database and relaxing it with the learned potential PET-OMat"}, "ground_state": {"method": "r²SCAN+rVV10", "program": "dft", "energy_above_hull_meV_per_atom": 0, "magnetic_order": "none"}, "notes_on_the_results": {"notes": ["Without the coupling, neither edge is a threefold level that lies clear of the other bands, so no split-off energy is given.", "The remaining notes are on the crystal's structure and ground state.", "At its size, the gap in r²SCAN+rVV10 is typically 20 to 40% too narrow, by our tests, and can be under half the real one."]}, "run_times": {"this_property": ["r²SCAN single point, 2 runs (10 atoms): 6 s (32 k-points) and 11 s (128 k-points) on 4 vCPUs (AMD EPYC).", "r²SCAN single point with band energies (10 atoms, 75 k-points, bands at 95 k-points): 10 s on 16 vCPUs (AMD EPYC).", "r²SCAN single point with band energies (10 atoms, 75 k-points, bands at 11 k-points): 8 s on 4 vCPUs (AMD EPYC).", "r²SCAN+SOC single point with band energies (10 atoms, 48 k-points, with a search for the band edges over many further k-points): 10 s on 16 vCPUs (AMD EPYC).", "Together these used 7.0 vCPU-minutes."]}}